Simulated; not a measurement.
{"formula": "Sr8Cr3RuO16", "space_group": "I422", "property": "refractive index and optical absorption", "method": {"name": "r²SCAN+U by independent particles, moved to HSE06's gap, without excitons, local fields, phonons or spin–orbit coupling", "program": "dft", "known_error": "We have no test on magnets, and in our tests on 54 other crystals with direct gaps over 1.2 eV, it missed the refractive index measured below the gap by 3% on average."}, "notes": ["The onsets share the error of HSE06's gap. In our tests on 44 magnetic insulators of 3d metals, HSE06 missed the measured gap, mostly an edge of absorption, by 0.7 eV on average, and was usually too wide.", "Coordinates of k are in the reciprocal axes of the conventional cell.", "The remaining notes are on the crystal's structure and ground state.", "r²SCAN+U can choose the wrong magnetic order, or give one to a crystal that really has none.", "With a U, an order of the d orbitals can distort a crystal far more than it really does."], "caution": "Some of these results are doubtful; see the notes after them.", "values": {"refractive_index_at_long_wavelengths": 2.25, "electronic_permittivity": 5.06, "refractive_index_at_589_nm": 2.54, "refractive_index_at_589_nm_by_polarisation": {"across c": 2.62, "along c": 2.38}, "birefringence_at_long_wavelengths": 0.097, "birefringence_at_589_nm": 0.255, "abbe_number": null, "onset_of_direct_absorption_at_1_per_μm_eV": 2.05, "onset_above_band_gap_eV": 0.19, "onset_of_direct_absorption_at_10_per_μm_eV": 2.43, "direct_absorption_at_589_nm_per_μm": 2.0, "efficiency_of_an_ideal_solar_cell_0.5_μm_thick_by_direct_absorption_percent": 16.7}, "structure": {"cell": {"a": 5.433, "c": 25.07}, "sites": [["Sr", "4e", 0, 0, 0.1787], ["Sr", "4e", 0, 0, 0.3199], ["Sr", "8f", 0, 0.5, 0.0738], ["Cr", "2a", 0, 0, 0], ["Cr", "4d", 0, 0.5, 0.25], ["Ru", "2b", 0, 0, 0.5], ["O", "4e", 0, 0, 0.0807], ["O", "4e", 0, 0, 0.4197], ["O", "8f", 0, 0.5, 0.173], ["O", "8g", 0.2507, 0.2507, 0], ["O", "8j", 0.2444, 0.7444, 0.25]], "relaxed_in": "r²SCAN+U (U = 1 eV on Cr)", "starting_structure": "a guess, made by putting other elements into another crystal's structure, and relaxing or resizing it with learned potentials"}, "ground_state": {"method": "r²SCAN+U", "program": "dft", "energy_above_hull_meV_per_atom": 0, "magnetic_order": "ferrimagnetic"}, "notes_on_the_results": {"notes": ["Every transition is moved up by 1.27 eV, which makes the least direct gap 1.86 eV, as in HSE06. That is also its band gap. The calculated cell is nearly 4 copies of a smaller one, whose bands it folds together, so the least direct gap here may be an indirect gap of that smaller cell.", "The transition across r²SCAN+U's least direct gap, at the zone-boundary point k = (0.5, 0.5, 0) in this cell's folded zone, is forbidden or nearly so: its Kane energy 2|p|²/m is under 0.01 eV. No transition at that point up to 3.0 eV higher has a mean Kane energy of 1 eV.", "Some polarisation reaches 1 per μm at 2.04 eV, and at 2.43 eV all of them do, a spread of 0.39 eV. By axis, it is first reached at 2.07 eV across c and 2.04 eV along c. In between, the strongest absorption falls back to 0.22 per μm, at 2.30 eV.", "Up to 9 eV, the mean ε₂, smoothed by 0.1 eV, has peaks of 2.9 at 2.5 eV, 3.4 at 3.6 eV, 3.2 at 5.6 eV and 5.1 at 8.0 eV.", "Light of 589 nm lies above the direct gap, so the index there is the real part of a complex one, which we haven't tested and which can change fast with the wavelength. The mean index doesn't rise from 656 nm to 486, where it is 2.45 and 2.27, so it has no Abbe number.", "Sunlight (AM1.5G) offers 18.1 mA/cm² above the band gap of 1.86 eV, of which a film 500 nm thick on a mirror, with no reflection at its front, absorbs 11.7. With only the radiative loss of a perfect absorber with that gap, a film's efficiency would be 16.7%. That is as uncertain as the absorption near the edge.", "The shift exceeds the gap that it corrects, so the strength of the absorption near the edge is uncertain. Where that absorption is strong, the index is uncertain too, even at long wavelengths. In a magnet one shift for all transitions is crude, and those within an ion's own shell, which colour many such crystals, are missing.", "The order of its spins splits polarisations that the given structure makes alike, so the spread of the onsets is unsure, and the birefringence may owe something to that order.", "HSE06 can hold up moments and open a false gap in a compound of a 4d or 5d metal that is really a metal, as many ruthenates and molybdates are.", "The remaining notes are on the crystal's structure and ground state.", "The crystal's structure is within 0.1 Å of space group I4/mmm.", "The crystal's relaxation began in space group I4/mmm with 28 atoms in the primitive cell, and didn't keep that symmetry.", "The crystal has moments on Ru, which has no U, and in our tests on such compounds the gap in r²SCAN+U was typically a third of HSE06's.", "The ground state leaves out spin–orbit coupling, which is strong on Ru, and can change or remove the moments, and with them the order and any gap."]}, "run_times": {"this_property": ["HSE06 single point with band energies (28 atoms, 25 k-points, bands at 8 k-points, spin-polarised): 1.9 min on 16 vCPUs (AMD EPYC).", "r²SCAN+U single point with independent-particle optics (28 atoms, 100 k-points, 50-point k-mesh for the optics, 258 bands, k·p interpolation between the k-points, spin-polarised): 2.7 min on 16 vCPUs (AMD EPYC).", "r²SCAN+U single point with independent-particle optics (28 atoms, 100 k-points, 1 k-point for the optics, 96 empty bands, spin-polarised): 2.4 min on 16 vCPUs (AMD EPYC).", "Together these used 1.8 vCPU-hours."]}}